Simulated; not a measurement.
{"formula": "Y3Pt2Si4", "space_group": "C2/m", "property": "Bader charges", "method": {"name": "r²SCAN, with Bader's analysis of the density", "program": "our DFT code", "known_error": "In our tests on over 100 crystals, our DFT code's and VASP's mean charges of an element differed by 0.01 e in the median, and by about 0.3 e at most, in perchlorates, where our DFT code's match a calculation with all the electrons."}, "notes": ["Sites are numbered by element in the order of the structure's list, and are given only where an element's atoms differ by 0.05 e or more.", "A Bader charge is not an oxidation state: in a salt it's usually smaller, and in an alloy it also counts how the atoms share the space.", "Our own script averages the atoms' charges, and gives any maximum of the density on a bond between two like atoms of a non-metal or metalloid to those atoms.", "Electrons between the atoms, as in an electride, count as an atom's unless the density has a maximum there.", "The values leave out spin–orbit coupling."], "caution": "The crystal's structure or ground state is in some doubt; see the notes after the results.", "values": {"mean_charges_e": {"Y": 1.8, "Pt": -2.24, "Si": -0.23}, "charges_of_unlike_sites_e": {"Si1": -0.01, "Si2": -0.45}, "mean_basin_volumes_Å3": {"Y": 15.1, "Pt": 28.2, "Si": 18.9}}, "structure": {"cell": {"a": 10.804, "b": 4.108, "c": 8.152, "beta": 101.24}, "sites": [["Y", "2a", 0, 0, 0], ["Y", "4i", 0.3343, 0, 0.3344], ["Pt", "4i", 0.3912, 0, 0.7219], ["Si", "4i", 0.0534, 0, 0.3873], ["Si", "4i", 0.2759, 0, 0.9379]], "relaxed_in": "r²SCAN", "starting_structure": "a calculated one from the Alexandria database"}, "ground_state": {"method": "r²SCAN", "program": "our DFT code", "energy_above_hull_meV_per_atom": 9, "magnetic_order": "none"}, "notes_on_the_results": {"notes": ["The remaining notes are on the crystal's structure and ground state.", "The crystal's relaxation moved far from the starting structure."]}, "run_times": {"this_property": ["Our DFT code, r²SCAN single point with Bader charges (9 atoms, 576 k-points): 17 s on 16 vCPUs (Intel Xeon)."]}}